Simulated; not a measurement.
{"formula": "SrO3", "space_group": "Aea2", "property": "lattice thermal conductivity", "of": {"temperature_K": 600}, "method": {"name": "the phonons' Boltzmann equation with three-phonon, four-phonon and isotope scattering, and wave-like tunnelling between branches, on forces from r²SCAN", "program": "The DFT code, phono3py 4.13 and FourPhonon 1.3, with our own scripts for the force constants", "known_error": "In our tests near 300 K, some in PBEsol, crystals that were too anharmonic for this method or had imaginary modes came out at 0.3 to 4 times the measured value."}, "notes": ["An element's sites are numbered in the order in which the structure lists them.", "Wavevectors q are in the reciprocal axes of the conventional cell.", "The remaining notes are on the crystal's structure and ground state.", "The gap in r²SCAN is typically 20 to 30% too narrow, by our tests."], "caution": "Some of these results are doubtful; see the notes after them.", "values": {"conductivity_W_per_m_K": null}, "structure": {"cell": {"a": 5.862, "b": 6.533, "c": 5.952}, "sites": [["Sr", "4a", 0, 0, 0], ["O", "4a", 0, 0, 0.4729], ["O", "8b", 0.1199, 0.1432, 0.6168]], "relaxed_in": "r²SCAN", "starting_structure": "a calculated one, made by putting other elements into a structure from the Materials Project or the Crystallography Open Database and relaxing it with the learned potential PET-OMat"}, "ground_state": {"method": "r²SCAN", "program": "dft", "energy_above_hull_meV_per_atom": 71, "magnetic_order": "none"}, "notes_on_the_results": {"notes": ["The conductivity isn't settled, since the calculation gives its phonons a mean width of 24.1% of their frequencies, counting none as over 100%, which is too wide for the method, whose limit is 8%. That width may be the method's error, since the crystal has stiff bonds, with phonons up to 915 cm⁻¹, and where such bonds swing, as in a molecular ion, this method can overstate four-phonon scattering. Without four-phonon scattering, whose calculated rates are unsure once they are so high, the mean width would be 4.6%. The fitted force constants give no imaginary phonon.", "The solution itself came to 1.31 W/(m K), as a mean over directions. That and the figures below may be far off, and count as no values. In our tests, crystals that were too anharmonic mostly came out at 0.4 to 0.9 times their measured conductivities, but CuI at 4 times. The force constants were fitted to the forces in 178 randomly displaced supercells, with Born charges found by perturbation theory with r²SCAN.", "By direction, the solution came to 1.31 W/(m K) along a, 1.43 along b and 1.21 along c.", "The heat capacity is 2.70 MJ/(m³ K). In displacements as large as classical thermal motion's, the cubic forces are 29% of the harmonic ones. The strongest bonds set that figure, which says little of a loosely held atom. Over all the modes, most of which carry little heat, the phonons' widths are on average 24.1% of their frequencies, and would be 4.6% without four-phonon scattering. Four-phonon collisions make 47% of the scattering of those that carry the heat.", "Half of the heat is carried by phonons below 57 cm⁻¹, and nine tenths below 140, in a spectrum that reaches 915 and whose widest gap runs from 563 to 736. Half is carried by free paths of over 3.8 nm, in modes that hold 1.3% of the heat capacity. Half is carried by phonons that are faster than 2.5 km/s, and half by those that live longer than 1.3 ps. These medians follow whichever modes still carry the heat, so more scattering can raise them.", "By frequency, in steps of 25 cm⁻¹ from zero, the shares of the heat are 18, 25, 24, 16, 6, 3, 2, 1, 1 and 2%, with 3% above 250. By branch, counted from the lowest at each wavevector, the first 6 carry 18, 34, 24, 8, 3 and 1%, and the other 18 together 10%.", "These are the 8 modes with the largest shares of the heat on this mesh of 1,458 wavevectors, each with its number of equivalent wavevectors, its frequency, speed and lifetime, and their joint share: branch 2 at q = (0, 0, 1/9), ×2, 16 cm⁻¹, 2.5 km/s, 40 ps, 3.0%; branch 3 at q = (1/9, 1/9, 1/9), ×8, 54 cm⁻¹, 5.0 km/s, 2.7 ps, 2.5%; branch 2 at q = (0, 1/9, 1/9), ×4, 23 cm⁻¹, 2.7 km/s, 16 ps, 2.3%; branch 3 at q = (0, 1/9, 1/9), ×4, 40 cm⁻¹, 4.8 km/s, 4.9 ps, 2.2%; branch 3 at q = (0, 0, 1/9), ×2, 32 cm⁻¹, 5.0 km/s, 6.5 ps, 2.0%; branch 3 at q = (0, 1/9, 0), ×2, 29 cm⁻¹, 5.1 km/s, 6.9 ps, 1.8%; branch 2 at q = (1/9, 1/9, 0), ×4, 22 cm⁻¹, 2.6 km/s, 12 ps, 1.6%; branch 2 at q = (1/9, 0, 0), ×2, 18 cm⁻¹, 2.8 km/s, 17 ps, 1.6%. The modes nearest Γ also stand for the longer waves that the mesh misses, so their shares, and those of the lowest frequencies, depend on the mesh. The four-phonon rates are sampled at random, so the lifetime and share of a mode that is scattered mostly that way can be far off.", "It would be 73% higher without four-phonon scattering, the same with one isotope of each element, and 1% lower by relaxation times, which treat every collision as resisting the flow. Tunnelling between modes gives 38% of it, or 0.50 W/(m K), which is left out of the shares of the heat above. Our own correction for the longest sound waves, which phono3py's mesh samples poorly, gives 7% of the conductivity. In grains of 100 nm, whose walls scatter every phonon, it is 1.22 W/(m K), or 93% as much. Of the heat in those grains, tunnelling aside, half is carried below 64 cm⁻¹ and nine tenths below 149, and the lowest three branches carry 74%. With the bulk crystal's tunnelling, the conductivity within such a grain is 1.23 W/(m K) along a, 1.35 along b and 1.10 along c. Tunnelling isn't calculated again for the mean values without four-phonon scattering, with one isotope of each element and in grains, but is held at 0.50 W/(m K).", "By the fitted force constants, the lowest optical mode at Γ is 63 cm⁻¹, with 52% of its kinetic energy on O (32% on O2 and 21% on O1) and 48% on Sr; and the lowest mode of the waves that double the cell, at q = (1/2, 1/2, 1/2), is 46 cm⁻¹, with 80% of its kinetic energy on Sr and 20% on O (18% on O2).", "At 600 K its phonons are strongly damped. Heat then also shifts their frequencies, which is left out, and can change the value by a third or more. The widths and the four-phonon share may be too high, and the conductivity too low, since the crystal has stiff bonds, with phonons up to 915 cm⁻¹, and where such bonds swing, as in a molecular ion, this method can overstate four-phonon scattering.", "A separate calculation of its harmonic spectrum, by frozen waves, found no imaginary mode at its own wavevectors."]}, "run_times": {"this_property": ["Drawing of randomly displaced supercells: 1 s on 4 vCPUs (AMD EPYC).", "r²SCAN single point, 182 runs: from 6 s (24 atoms, 2×2×2 k-mesh) to 26 s (40 atoms, 12 k-points) on 4 vCPUs (AMD EPYC), summing to 38 min.", "r²SCAN DFPT permittivity and Born charges with their ground state (8 atoms, 128 k-points, further k-points of its own for the field's response): 19 s on 4 vCPUs (Intel Xeon 6975P-C).", "phono3py and FourPhonon, phonon Boltzmann transport with three-phonon scattering and randomly sampled four-phonon processes, after a fit of force constants to given forces (8 atoms, 1,458 three-phonon q-points): 7.5 min on 16 vCPUs (AMD EPYC).", "Together these used 4.5 vCPU-hours."]}}